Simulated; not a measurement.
{"formula": "Rb2P3", "space_group": "Fmmm", "property": "lattice thermal conductivity", "of": {"temperature_K": 600}, "method": {"name": "the phonons' Boltzmann equation with three-phonon, four-phonon and isotope scattering, and wave-like tunnelling between branches, on forces from r²SCAN+rVV10", "program": "The DFT code, phono3py 4.13 and FourPhonon 1.3, with our own scripts for the force constants", "known_error": "In our tests near 300 K, some in PBEsol, crystals that were too anharmonic for this method or had imaginary modes came out at 0.3 to 4 times the measured value."}, "notes": ["An element's sites are numbered in the order in which the structure lists them.", "Wavevectors q are in the reciprocal axes of the conventional cell."], "caution": "Some of these results are doubtful; see the notes after them.", "structure": {"cell": {"a": 8.931, "b": 9.609, "c": 14.53}, "sites": [["Rb", "8f", 0.25, 0.25, 0.25], ["Rb", "8h", 0, 0.22, 0], ["P", "8i", 0, 0, 0.3508], ["P", "16n", 0.2083, 0, 0.4259]], "relaxed_in": "r²SCAN+rVV10", "starting_structure": "a measured one from the Crystallography Open Database"}, "values": {"conductivity_W_per_m_K": null}, "ground_state": {"method": "r²SCAN+rVV10", "program": "dft", "energy_above_hull_meV_per_atom": 0, "magnetic_order": "none"}, "notes_on_the_results": {"notes": ["The conductivity isn't settled, since at 600 K the calculated widths of its phonons are on average 39.4% of their frequencies, counting none as over 100%, and we trust this perturbation theory only up to 8%. Without four-phonon scattering, whose calculated rates are unsure once they are so high, the mean width would be 12.9%. The fitted force constants give no imaginary phonon.", "The solution itself came to 0.35 W/(m K), as a mean over directions. That and the figures below may be far off, and count as no values. In our tests, crystals that were too anharmonic mostly came out at 0.4 to 0.9 times their measured conductivities, but CuI at 4 times. The force constants were fitted to the forces in 128 randomly displaced supercells, with Born charges found by perturbation theory with r²SCAN.", "By direction, the solution came to 0.43 W/(m K) along a, 0.25 along b and 0.39 along c.", "The heat capacity is 1.30 MJ/(m³ K). In displacements as large as classical thermal motion's, the cubic forces are 29% of the harmonic ones. The strongest bonds set that figure, which says little of a loosely held atom. Over all the modes, most of which carry little heat, the phonons' widths are on average 39.4% of their frequencies, and would be 12.9% without four-phonon scattering. Four-phonon collisions make 37% of the scattering of those that carry the heat.", "Half of the heat is carried by phonons below 23 cm⁻¹, and nine tenths below 74, in a spectrum that reaches 519 and whose widest gap runs from 209 to 355. Half is carried by free paths of over 6.2 nm, in modes that hold 0.45% of the heat capacity. Half is carried by phonons that are faster than 1.7 km/s, and half by those that live longer than 3.2 ps. These medians follow whichever modes still carry the heat, so more scattering can raise them.", "By frequency, in steps of 20 cm⁻¹ from zero, the shares of the heat are 43, 33, 8, 9, 3 and 3%, with 3% above 120. By branch, counted from the lowest at each wavevector, the first 6 carry 35, 34, 10, 1, 2 and 2%, and the other 24 together 15%.", "These are the 8 modes with the largest shares of the heat on this mesh of 980 wavevectors, each with its number of equivalent wavevectors, its frequency, speed and lifetime, and their joint share: branch 1 at q = (1/7, 0, 0), ×2, 9 cm⁻¹, 1.7 km/s, 57 ps, 6.1%; branch 1 at q = (0, 0, 1/5), ×2, 7 cm⁻¹, 1.6 km/s, 52 ps, 4.1%; branch 1 at q = (0, 1/7, 1/5), ×4, 13 cm⁻¹, 1.8 km/s, 19 ps, 3.6%; branch 2 at q = (0, 1/7, 0), ×2, 11 cm⁻¹, 2.2 km/s, 18 ps, 3.0%; branch 3 at q = (0, 0, 1/5), ×2, 15 cm⁻¹, 3.2 km/s, 8.7 ps, 2.7%; branch 2 at q = (1/7, 0, 0), ×2, 12 cm⁻¹, 2.2 km/s, 14 ps, 2.6%; branch 1 at q = (1/7, 1/7, 1/5), ×8, 15 cm⁻¹, 1.7 km/s, 7.1 ps, 2.1%; branch 2 at q = (0, 1/7, 1/5), ×4, 14 cm⁻¹, 2.1 km/s, 8.1 ps, 2.0%. The modes nearest Γ also stand for the longer waves that the mesh misses, so their shares, and those of the lowest frequencies, depend on the mesh. The four-phonon rates are sampled at random, so the lifetime and share of a mode that is scattered mostly that way can be far off.", "It would be 71% higher without four-phonon scattering, the same with one isotope of each element, and the same by relaxation times, which treat every collision as resisting the flow. Tunnelling between modes gives 58% of it, or 0.21 W/(m K), which is left out of the shares of the heat above. Our own correction for the longest sound waves, which phono3py's mesh samples poorly, gives 7% of the conductivity. In grains of 100 nm, whose walls scatter every phonon, it is 0.33 W/(m K), or 94% as much. That includes 0.21 W/(m K) of tunnelling, which was calculated again with the walls' scattering added to the modes' widths. Of the heat in those grains, tunnelling aside, half is carried below 27 cm⁻¹ and nine tenths below 79, and the lowest three branches carry 76%. With tunnelling, the conductivity within such a grain is 0.40 W/(m K) along a, 0.24 along b and 0.37 along c. Tunnelling isn't calculated again for the mean values without four-phonon scattering and with one isotope of each element, but is held at 0.21 W/(m K).", "By the fitted force constants, the lowest optical mode at Γ is 43 cm⁻¹, moving the atoms mostly along b, with 83% of its kinetic energy on P (43% on P2 and 40% on P1) and 17% on Rb; and the lowest mode of the waves that double the cell, at the zone-boundary point q = (0, 0, 1), is 31 cm⁻¹, moving the atoms mostly along a, with 55% of its kinetic energy on Rb (48% on Rb2) and 45% on P (30% on P2 and 14% on P1). Under 40 cm⁻¹ the fit can be off by tens of cm⁻¹, and can hide a weak instability. A mode can be low because its atoms are heavy, so these shares needn't show which atom is held most loosely.", "At 600 K its phonons are strongly damped. Heat then also shifts their frequencies, which is left out, and can change the value by a third or more.", "A separate calculation of its harmonic spectrum, by frozen waves, found no imaginary mode at its own wavevectors.", "The remaining notes are on the crystal's structure and ground state.", "At its size, the gap in r²SCAN+rVV10 is typically 20 to 40% too narrow, by our tests, and can be under half the real one."]}, "run_times": {"this_property": ["Drawing of randomly displaced supercells: 2 s on 4 vCPUs (AMD EPYC).", "r²SCAN+rVV10 single point, 120 runs: from 6 s (40 atoms, 4 k-points) to 17 s (50 atoms, 12 k-points) on 16 vCPUs (AMD EPYC), summing to 19 min.", "r²SCAN+rVV10 single point, 12 runs (30 atoms, 6 k-points): 14 to 36 s each on 4 vCPUs, summing to 5.7 min.", "r²SCAN DFPT permittivity and Born charges with their ground state (10 atoms, 75 k-points, further k-points of its own for the field's response): 24 s on 16 vCPUs (AMD EPYC).", "phono3py and FourPhonon, phonon Boltzmann transport with three-phonon scattering and randomly sampled four-phonon processes, after a fit of force constants to given forces (10 atoms, 980 three-phonon q-points): 3.4 min on 16 vCPUs (AMD EPYC).", "Together these used 6.5 vCPU-hours."]}}